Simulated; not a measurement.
{"formula": "EuPdAl4Si2", "space_group": "P4/mmm", "property": "electric field gradients and quadrupole couplings", "method": {"name": "r²SCAN", "program": "our DFT code", "known_error": "In our tests on 74 crystals, none a known magnet or with a U, 83 quadrupole couplings lay typically 10% from the measured ones, but small ones can be far off, and in four salts with nearly degenerate d orbitals Fe's Mössbauer splittings were mostly 1.6 to 3 times too large."}, "notes": ["The gradients are for atoms at rest. Vzz is the tensor's principal value of largest size. A coupling is the size of eQVzz/h, for the isotope's tabulated quadrupole moment Q (Stone, IAEA, INDC(NDS)-0833, 2021).", "Spin–orbit coupling is left out, which can move the gradients at and beside Eu. In our tests it moved some heavy elements' by next to nothing, and Bi's in Bi₂Se₃ by over half.", "The gradient at Pd is what is left of large parts that cancel. In our repeats of gradients over 0.3 × 10²¹ V/m² that passed our other checks, our DFT code's and VASP's sizes differed by over a quarter at 3 of 36 sites of Pd and 12 of 55 of Pt.", "We haven't compared a gradient at Eu with measurement, so the known error doesn't cover it.", "The gradients are those of the magnetic state, whose order, uneven filling of the orbitals or slight distortion can give a site a gradient or an asymmetry that the structure's symmetry forbids. Where it makes a site's atoms differ, the largest is given. An NQR line leaves out the hyperfine field of that order, which would split it.", "The remaining notes are on the crystal's structure and ground state.", "r²SCAN puts Eu's filled 4f levels too high, which narrows the gap of a compound of divalent Eu or closes it, and its volume can be 5% too small.", "r²SCAN can choose the wrong magnetic order in a metal."], "caution": "Some of these results are doubtful; see the notes after them.", "values": {"sites": {"Eu": {"Vzz_1e21_V_per_m2": 4.49, "asymmetry": 0.0, "isotope": "151Eu", "quadrupole_coupling_size_MHz": 98.1, "highest_NQR_line_MHz": 29.4}, "Pd": {"Vzz_1e21_V_per_m2": 1.47, "asymmetry": 0.0, "isotope": "105Pd", "quadrupole_coupling_size_MHz": 23.5, "highest_NQR_line_MHz": 7.06}, "Al": {"Vzz_1e21_V_per_m2": 2.48, "asymmetry": 0.57, "Vzz_axis": "at right angles to c", "isotope": "27Al", "quadrupole_coupling_size_MHz": 8.81, "highest_NQR_line_MHz": 2.5}, "Si": {"Vzz_1e21_V_per_m2": 0.74, "asymmetry": 0.0}}}, "structure": {"cell": {"a": 4.248, "c": 8.041}, "sites": [["Eu", "1a", 0, 0, 0], ["Pd", "1b", 0, 0, 0.5], ["Al", "4i", 0, 0.5, 0.328], ["Si", "2h", 0.5, 0.5, 0.1448]], "relaxed_in": "r²SCAN", "starting_structure": "a guess, made by putting other elements into another crystal's structure, and relaxing or resizing it with learned potentials"}, "ground_state": {"method": "r²SCAN", "program": "our DFT code", "energy_above_hull_meV_per_atom": 0, "magnetic_order": "ferromagnetic", "kind_of_order_is_decided_in_this_method": false}, "notes_on_the_results": {"notes": ["By Löwdin's projections, Al's p orbital along the axis of Vzz holds 0.57 electrons, and the two across it 0.76 each on average. These counts move charge from anions to cations, so they compare only between sites with like neighbours, and to about 0.03 electron. In our tests an imbalance of under 0.2 electron followed the gradient poorly.", "At Eu, Pd and Si, a coarser mesh of k-points may change the gradient by up to a quarter, or by 0.04 × 10²¹ V/m² where it is small.", "The remaining notes are on the crystal's structure and ground state.", "The magnetic order is undecided, since the lowest states are too close to rank with confidence."]}, "run_times": {"this_property": ["Our DFT code, r²SCAN single point with electric field gradients, 2 runs (8 atoms, spin-polarised): 26 s (1,280 k-points) and 69 s (2,744 k-points) on 16 vCPUs (Intel Xeon).", "Our DFT code, r²SCAN single point (8 atoms, 576 k-points, spin-polarised): 68 s on 4 vCPUs (Intel Xeon).", "Together these used 30 vCPU-minutes."]}}